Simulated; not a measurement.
{"formula": "Cu2MgTiS4", "space_group": "I-42m", "property": "self-trapping of a carrier as a small polaron", "of": {"carrier": "electron"}, "method": {"name": "r²SCAN supercell at one k-point, searched from several distortions in PBEsol, with the carrier's self-interaction avoided by taking its energy from an orbital of the distorted, neutral cell and its forces from a run with a twentieth of it", "program": "VASP 6.6.1, with our DFT code for the permittivities", "known_error": "In 34 cases in oxides and halides, of which only three were free holes, it agreed with measurement on whether a carrier traps itself."}, "notes": ["A starting distortion around a single atom was calculated for Ti, and for no other element.", "The remaining notes are on the crystal's structure and ground state.", "r²SCAN puts Cu's and Ag's filled d levels too high, so such a compound's gap is typically 0.6 to 1.1 eV too narrow, and can close."], "values": {"trapping_energy_eV": 0.0}, "structure": {"cell": {"a": 5.466, "c": 10.481}, "sites": [["Cu", "4d", 0, 0.5, 0.25], ["Mg", "2a", 0, 0, 0], ["Ti", "2b", 0, 0, 0.5], ["S", "8i", 0.2373, 0.2373, 0.3694]], "relaxed_in": "r²SCAN", "starting_structure": "a calculated one from the Alexandria database"}, "ground_state": {"method": "r²SCAN", "program": "our DFT code", "energy_above_hull_meV_per_atom": 45, "magnetic_order": "none"}, "notes_on_the_results": {"notes": ["The supercell has 48 atoms, and its images lie 10.1 Å apart. In that cell, at one mean-value k-point, away from Γ, VASP relaxed one starting distortion with PBEsol, in which it never bound the electron, and then that one with r²SCAN. In r²SCAN, at that k-point, the undistorted cell's lowest empty orbital is 84% on Ti and 11% on Cu, counting only what lies within spheres about the atoms, which would miss much of it if it is s-like.", "No self-trapped electron was found. From the likeliest starting structure it spread too far to count as localised in both functionals, even when the forces that it exerts on the atoms were artificially increased. So the trapping energy is given as 0. A large polaron, wider than the cell, isn't ruled out."]}, "run_times": {"this_property": ["Our DFT code, r²SCAN single point (8 atoms, 75 k-points): 9 s on 4 vCPUs (Intel Xeon).", "Our DFT code, r²SCAN DFPT Γ-point phonons, permittivity and Born charges with their ground state (8 atoms, 147 k-points, further k-points of its own for the field's response): 55 s on 16 vCPUs (Intel Xeon).", "pydefect, finite-size charge corrections, 2 runs: 3 s each on 4 vCPUs (AMD EPYC)."]}}